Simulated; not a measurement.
{"formula": "AgBiNiF6", "space_group": "P-31c", "property": "magnetic ground state among collinear orders", "method": {"name": "r²SCAN+U (U = 2.4 eV on Ni)", "program": "dft", "known_error": "On oxides and halides with a U in our tests, it told rightly whether a magnet has a net moment or is an antiferromagnet in 158 of 184, missed measured ordered moments by 0.3 μB on average, and gave an order to 10 of 11 that really have none. Its competing phases and elements may have used one too. Put on one zero, their energies agreed within 0.13 meV per atom in nine of ten, but about one magnetic run in fifty ended in another state."}, "notes": ["The moments are spins alone, and a site's is that within a sphere whose radius is about 0.4 of its atom's shortest bond.", "The values with spin–orbit coupling rest on a further run, with no atom moved and the spins started along c. All the others leave it out.", "In our tests on five chlorides and bromides, the gap in r²SCAN with a U was up to 1.5 eV too narrow. We have tested no fluoride, whose gap may be several eV too narrow.", "With spin–orbit coupling a gap in r²SCAN+U is usually too narrow, so it needn't be nearer the real one than the gap without."], "caution": "Some of these results are doubtful; see the notes after them.", "structure": {"cell": {"a": 5.795, "c": 9.372}, "sites": [["Ag", "2b", 0, 0, 0], ["Bi", "2c", "1/3", "2/3", 0.25], ["Ni", "2d", "2/3", "1/3", 0.25], ["F", "12i", 0.0341, 0.381, 0.634]], "relaxed_in": "r²SCAN+U (U = 2.4 eV on Ni)", "starting_structure": "a calculated one from the Alexandria database"}, "values": {"magnetic_order": "antiferromagnetic", "kind_of_order_is_decided_in_this_method": false, "net_moment_μB_per_formula_unit": 0.0, "site_moments_μB": {"Ni": [1.75, -1.75]}, "with_spin_orbit": {"sizes_of_spin_moments_μB": {"Ni": 1.74}}, "without_it_on_the_same_k_points": {"sizes_of_spin_moments_μB": {"Ni": 1.75}}, "list_of_orders": [{"order": "spins opposed in 2/3 of the Ni–Ni pairs at 5.76 Å and 2/3 at 5.79 Å", "energy_meV_per_magnetic_atom": -0.3}, {"order": "the ground state's order (spins opposed in all of the Ni–Ni pairs at 5.76 Å and none at 5.79 Å)", "energy_meV_per_magnetic_atom": -0.2}, {"order": "spins opposed in half of the Ni–Ni pairs at 5.76 Å and 2/3 at 5.79 Å", "energy_meV_per_magnetic_atom": -0.2}, {"order": "spins opposed in 1/3 of the Ni–Ni pairs at 5.76 Å and 2/3 at 5.79 Å", "energy_meV_per_magnetic_atom": -0.2}, {"order": "parallel spins", "energy_meV_per_magnetic_atom": 0}]}, "ground_state": {"method": "r²SCAN+U", "program": "dft", "energy_above_hull_meV_per_atom": 99}, "notes_on_the_results": {"notes": ["By their coarse meshes of k-points, the list's energies can be several meV off.", "The lowest orders that were compared lie within 1 meV per magnetic atom of each other, so in this method the crystal would order only below about 10 K, if at all, unless other pairs of spins couple more strongly.", "The magnetic order is undecided, since the lowest states are too close to rank with confidence. One of them has a net moment of 2.0 μB per formula unit, and the values are for another. Spins are opposed in all of the Ni–Ni pairs at 5.76 Å and in none at 5.79 Å. The spins form alternating (001) layers, 4.7 Å apart.", "This is the lowest state found from seven collinear starts. The list's distances and energies, per Ni, are from rougher runs with fewer k-points, on the structure relaxed from parallel spins. With the full k-points, and relaxed only where that promised a gain, this state lies 0.2 meV per Ni below parallel spins. Relaxing this order promised next to no gain, so its structure is the one to which the parallel start relaxed. The gap depends on the order: in r²SCAN+U and on the same k-points, another state, with a net moment of 2.0 μB per formula unit, has a gap that is 0.06 eV narrower. The list leaves out further states, from −0.1 up."]}}